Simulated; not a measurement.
{"series": "A molecule parts over two of the surface's atoms (the etchant: HF; the proton's relay: HF; the cation's halogens: F₃; the atoms to which its halves are drawn: a cation and O)", "what_changes": "the surface and its site", "about": "These values are gathered from the members' own records, and the series may have further members that aren't given here. A pair of members is compared in the methods that have both. The methods disagree on it if two put it in opposite orders, each by more than any stated margin, and it's otherwise too close to tell if one is within that margin. Signs are counted likewise. A percentage is null where the mean size is within the margin. Agreement between methods doesn't show that they're right.", "quantities": [{"quantity": "the reaction energy, in eV", "methods_and_checks": ["Plane-wave PAW DFT on slabs in the DFT code, with no zero-point terms. A learned potential proposed the structures, r²SCAN+rVV10 converged them, and any other method is a single point on those. This sort of step hasn't been checked against measurements. Where 17 saddles from the same search were set against experiments, mostly for small molecules on silicon and metals, r²SCAN+rVV10's energy from the gas was off by 0.38 eV on average (70% of their mean size), and too low in 16. RPBE has no dispersion term, so can put a state that dispersion binds, as it does a large adsorbed molecule, far too high. The methods' agreement is therefore also counted without it."], "members": [{"member": "fluorinated α-Al₂O₃(0001), with 15.3 bridging F per nm²; site 1, Al and O", "note": "Its own record lists a doubt. Its path also pulls a cation from its site.", "r²SCAN+rVV10": 0.27, "HSE06-D3(BJ)": 0.43, "rev-vdW-DF2": 0.21, "RPBE": 0.26, "ωB97M-V": 0.3}, {"member": "fluorinated α-Al₂O₃(1-102), with 8.2 terminal F and 8.2 bridging F per nm²; site 1, Al and O", "note": "In its product the new halogen lies nearer to a second cation, Al149.", "r²SCAN+rVV10": -1.56, "HSE06-D3(BJ)": -1.3, "rev-vdW-DF2": -1.25, "RPBE": -0.78, "ωB97M-V": -1.43}], "agreement": {"margin": 0.03, "all methods but RPBE": {"on_each_member's_sign": {"agree": 2, "disagree": 0}, "on_each_pair's_order": {"agree": 1, "disagree": 0}}, "all methods": {"on_each_member's_sign": {"agree": 2, "disagree": 0}, "on_each_pair's_order": {"agree": 1, "disagree": 0}}, "HSE06-D3(BJ) against r²SCAN+rVV10": {"on_each_member's_sign": {"agree": 2, "disagree": 0}, "on_each_pair's_order": {"agree": 1, "disagree": 0}, "mean_difference": 0.21, "mean_absolute_difference_as_percent_of_the_mean_size": 23.0, "mean_absolute_difference_in_changes_between_members_as_percent_of_their_mean_size": 5.5}, "rev-vdW-DF2 against r²SCAN+rVV10": {"on_each_member's_sign": {"agree": 2, "disagree": 0}, "on_each_pair's_order": {"agree": 1, "disagree": 0}, "mean_difference": 0.125, "mean_absolute_difference_as_percent_of_the_mean_size": 20.2, "mean_absolute_difference_in_changes_between_members_as_percent_of_their_mean_size": 20.2}, "ωB97M-V against r²SCAN+rVV10": {"on_each_member's_sign": {"agree": 2, "disagree": 0}, "on_each_pair's_order": {"agree": 1, "disagree": 0}, "mean_difference": 0.08, "mean_absolute_difference_as_percent_of_the_mean_size": 8.7, "mean_absolute_difference_in_changes_between_members_as_percent_of_their_mean_size": 5.5}, "RPBE against r²SCAN+rVV10": {"on_each_member's_sign": {"agree": 2, "disagree": 0}, "on_each_pair's_order": {"agree": 1, "disagree": 0}, "mean_difference": 0.385, "mean_absolute_difference_as_percent_of_the_mean_size": 43.2, "mean_absolute_difference_in_changes_between_members_as_percent_of_their_mean_size": 43.2}}}]}